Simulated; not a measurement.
{"formula": "Y3Cu3Zn8", "space_group": "Immm", "property": "orbital make-up of the electronic states", "method": {"name": "r²SCAN, with Löwdin's projections of the states", "program": "our DFT code", "known_error": "In our tests on 61 crystals, our DFT code and VASP agreed within 0.05 eV on a centre and 1 point on a share nine times in ten, but another choice of orbitals often changes a share by 10 to 60% of itself, and typically moves a centre by 0.1 eV, or by 0.3 for an early metal's d and 0.7 for a metal's p."}, "notes": ["Our DFT code projects the states on free atoms' orbitals, made orthogonal by Löwdin's method, and our own script averages over energy, so counts and shares are approximate.", "A shell's centre is the mean energy of the middle 80% of its filled states, over all its element's atoms, and its marks are the means around their 10% and 90% points. Its count includes its share of the bonds, so a formally empty shell has one too.", "In our tests against measurement (in arXiv:1505.05245 and arXiv:2007.11150), r²SCAN put the d states of Zn and Cd 1.6 to 3.2 eV too high.", "Energies are from the Fermi level, and states are counted down to −12 eV, or −17 for Y 4d and Zn 3d. A shell may have gaps between its marks, so its centre is a mean and needn't be a level. Weight in a distant band can pull a mark far out, and the centre too.", "Densities of states are of both spins, and are converged to about 5%, except beside narrow peaks and in dips. Those at the Fermi level are averaged over about 0.1 eV, so beside a steep edge they take in its tail.", "The d shell of Y is wide enough to take in part of the neighbours' states, so its weight in the filled states and at the Fermi level can be too high."], "caution": "Some of these results are doubtful; see the notes after them.", "values": {"filled_shells": {"Y 4d": {"electrons_per_atom": 2.7, "centre_eV": -2.21, "lower_mark_eV": -6.2, "upper_mark_eV": -0.3}, "Cu 3d": {"electrons_per_atom": 9.8, "centre_eV": -3.08, "lower_mark_eV": -3.9, "upper_mark_eV": -2.3}, "Zn 3d": {"electrons_per_atom": 9.9, "centre_eV": -7.48, "lower_mark_eV": -7.9, "upper_mark_eV": -7.0}}, "states_at_the_fermi_level_per_eV_per_atom": 0.52, "mean_states_per_eV_per_atom_in_ranges_from_the_fermi_level": {"−1.5 to 0 eV": 0.46, "−0.3 to 0 eV": 0.46, "0 to 0.3 eV": 0.53, "0 to 1.5 eV": 0.4}, "shares_at_the_fermi_level_percent": {"Y 4d": 51, "Cu 3d": 4, "Zn 3d": 1, "the rest": 43}, "states_at_the_fermi_level_per_eV_per_atom_of_its_element": {"Y 4d": 1.24, "Cu 3d": 0.1, "Zn 3d": 0.012}}, "structure": {"cell": {"a": 4.302, "b": 8.681, "c": 12.635}, "sites": [["Y", "2a", 0, 0, 0], ["Y", "4i", 0, 0, 0.2975], ["Cu", "2d", 0.5, 0, 0.5], ["Cu", "4h", 0, 0.1793, 0.5], ["Zn", "8l", 0, 0.2881, 0.1271], ["Zn", "8l", 0, 0.3562, 0.3413]], "relaxed_in": "r²SCAN", "starting_structure": "a calculated one from the Alexandria database"}, "ground_state": {"method": "r²SCAN", "program": "our DFT code", "energy_above_hull_meV_per_atom": 46, "magnetic_order": "none"}, "notes_on_the_results": {"notes": ["Within 1.5 eV of the Fermi level the density of states, per eV and atom and averaged over about 0.1 eV, is highest (0.57) at −0.80 eV. Within 1.5 eV of the Fermi level it is lowest (0.30) at +1.40 eV.", "The rest of the states lies in shells that aren't named, such as most elements' outer s, or in no orbital, as between the atoms. At the Fermi level it is so large that the named shells are a poor description. Most metals' empty p shells aren't projected on, so their neighbours' counts and shares take in part of that weight."]}, "run_times": {"this_property": ["Our DFT code, r²SCAN single point with density of states (14 atoms, 9×9×9 k-mesh, 17×17×17 k-mesh for the density of states): 3.8 min on 16 vCPUs (Intel Xeon)."]}}